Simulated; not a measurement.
{"formula": "RhIn3", "space_group": "P4_2/mnm", "property": "shifts of the vibrations at Γ with pressure", "method": {"name": "harmonic modes at Γ, from force constants by perturbation theory in r²SCAN, in cells with 2% less and more volume, with the shape and atoms relaxed", "program": "The DFT code, with our own scripts for the modes and their slopes", "known_error": "In our only test on a metal, Sb, the slope was nearly twice the measured one, while in 14 insulators without moments, half of 62 measured slopes, all under 10 cm⁻¹ per GPa, were met within 0.4."}, "notes": ["A Grüneisen parameter is −d ln ν/d ln V, and a slope is that times the frequency over the bulk modulus, both at zero pressure and 0 K.", "Under 50 cm⁻¹ neither a Grüneisen parameter nor a slope counts as a value, since a small error in the forces can change them much.", "In our tests, two codes' Grüneisen parameters differed by up to 0.15 for lines above 170 cm⁻¹, and mostly by up to 0.4 for those from 90 to 150, and none under 90 was compared. For a line near 90 cm⁻¹ that pressure softens fast, they were −5.9 and −4.4.", "In our tests on 20 non-magnetic metals in r²SCAN, 1.5 times the k-points along each axis changed the highest line's Grüneisen parameter by 3% or less in 18, and by 10 and 14% in the other two.", "The k-points can move a metal's low modes far: in our tests a denser mesh raised one by half in one metal, and made a large imaginary one real in another."], "caution": "Some of these results are doubtful; see the notes after them.", "values": {"highest_mode_slope_cm-1_per_GPa": 4.4, "highest_mode_gruneisen_parameter": 1.65, "least_gruneisen_parameter_of_modes_from_50_cm-1": 0.2, "modes": [{"frequency_cm-1": 28, "symmetry": "Eu", "allowed_in": "infrared", "gruneisen_parameter": null, "slope_cm-1_per_GPa": null, "kinetic_energy_and_motion": "In 100%"}, {"frequency_cm-1": 30, "symmetry": "Eg", "allowed_in": "Raman", "gruneisen_parameter": null, "slope_cm-1_per_GPa": null, "kinetic_energy_and_motion": "In 99%"}, {"frequency_cm-1": 32, "symmetry": "B2u", "allowed_in": "neither Raman nor infrared", "gruneisen_parameter": null, "slope_cm-1_per_GPa": null, "kinetic_energy_and_motion": "In 100%"}, {"frequency_cm-1": 53, "symmetry": "B1u", "allowed_in": "neither Raman nor infrared", "gruneisen_parameter": 1.7, "slope_cm-1_per_GPa": 1.0, "kinetic_energy_and_motion": "In 99%"}, {"frequency_cm-1": 63, "symmetry": "A1u", "allowed_in": "neither Raman nor infrared", "gruneisen_parameter": 1.1, "slope_cm-1_per_GPa": 0.8, "kinetic_energy_and_motion": "In 100%"}, {"frequency_cm-1": 68, "symmetry": "Eu", "allowed_in": "infrared", "gruneisen_parameter": 1.8, "slope_cm-1_per_GPa": 1.4, "kinetic_energy_and_motion": "In 97%"}, {"frequency_cm-1": 70, "symmetry": "A2u", "allowed_in": "infrared", "gruneisen_parameter": 0.5, "slope_cm-1_per_GPa": 0.4, "kinetic_energy_and_motion": "In 74%, Rh 26%"}, {"frequency_cm-1": 80, "symmetry": "A1g", "allowed_in": "Raman", "gruneisen_parameter": 0.2, "slope_cm-1_per_GPa": 0.2, "kinetic_energy_and_motion": "In 100%"}, {"frequency_cm-1": 82, "symmetry": "Eg", "allowed_in": "Raman", "gruneisen_parameter": 1.1, "slope_cm-1_per_GPa": 1.0, "kinetic_energy_and_motion": "In 74%, Rh 26%"}, {"frequency_cm-1": 84, "symmetry": "A1u", "allowed_in": "neither Raman nor infrared", "gruneisen_parameter": 1.7, "slope_cm-1_per_GPa": 1.7, "kinetic_energy_and_motion": "In 100%"}, {"frequency_cm-1": 85, "symmetry": "B1g", "allowed_in": "Raman", "gruneisen_parameter": 1.6, "slope_cm-1_per_GPa": 1.5, "kinetic_energy_and_motion": "In 96%"}, {"frequency_cm-1": 85, "symmetry": "A2u", "allowed_in": "infrared", "gruneisen_parameter": 1.3, "slope_cm-1_per_GPa": 1.3, "kinetic_energy_and_motion": "In 91%"}, {"frequency_cm-1": 86, "symmetry": "Eu", "allowed_in": "infrared", "gruneisen_parameter": 1.3, "slope_cm-1_per_GPa": 1.3, "kinetic_energy_and_motion": "In 75%, Rh 25%"}, {"frequency_cm-1": 87, "symmetry": "B2g", "allowed_in": "Raman", "gruneisen_parameter": 1.2, "slope_cm-1_per_GPa": 1.2, "kinetic_energy_and_motion": "In 100%"}, {"frequency_cm-1": 92, "symmetry": "A2g", "allowed_in": "neither Raman nor infrared", "gruneisen_parameter": 1.4, "slope_cm-1_per_GPa": 1.4, "kinetic_energy_and_motion": "In 93%"}, {"frequency_cm-1": 94, "symmetry": "B1u", "allowed_in": "neither Raman nor infrared", "gruneisen_parameter": 1.6, "slope_cm-1_per_GPa": 1.7, "kinetic_energy_and_motion": "In 100%"}, {"frequency_cm-1": 102, "symmetry": "Eu", "allowed_in": "infrared", "gruneisen_parameter": 1.8, "slope_cm-1_per_GPa": 2.1, "kinetic_energy_and_motion": "In 76%, Rh 24%"}, {"frequency_cm-1": 109, "symmetry": "A1g", "allowed_in": "Raman", "gruneisen_parameter": 1.9, "slope_cm-1_per_GPa": 2.4, "kinetic_energy_and_motion": "In 55%, Rh 45%"}, {"frequency_cm-1": 111, "symmetry": "Eg", "allowed_in": "Raman", "gruneisen_parameter": 2.9, "slope_cm-1_per_GPa": 3.7, "kinetic_energy_and_motion": "In 73%, Rh 27%"}, {"frequency_cm-1": 126, "symmetry": "B2u", "allowed_in": "neither Raman nor infrared", "gruneisen_parameter": 1.7, "slope_cm-1_per_GPa": 2.5, "kinetic_energy_and_motion": "In 100%"}, {"frequency_cm-1": 130, "symmetry": "Eu", "allowed_in": "infrared", "gruneisen_parameter": 1.8, "slope_cm-1_per_GPa": 2.7, "kinetic_energy_and_motion": "In 70%, Rh 30%"}, {"frequency_cm-1": 154, "symmetry": "B1u", "allowed_in": "neither Raman nor infrared", "gruneisen_parameter": 2.5, "slope_cm-1_per_GPa": 4.3, "kinetic_energy_and_motion": "Rh 99%"}, {"frequency_cm-1": 166, "symmetry": "Eu", "allowed_in": "infrared", "gruneisen_parameter": 1.8, "slope_cm-1_per_GPa": 3.5, "kinetic_energy_and_motion": "In 84%, Rh 16%"}, {"frequency_cm-1": 167, "symmetry": "B1g", "allowed_in": "Raman", "gruneisen_parameter": 1.8, "slope_cm-1_per_GPa": 3.5, "kinetic_energy_and_motion": "Rh 96%"}, {"frequency_cm-1": 172, "symmetry": "B1u", "allowed_in": "neither Raman nor infrared", "gruneisen_parameter": 2.13, "slope_cm-1_per_GPa": 4.2, "kinetic_energy_and_motion": "In 100%"}, {"frequency_cm-1": 173, "symmetry": "B2g", "allowed_in": "Raman", "gruneisen_parameter": 3.04, "slope_cm-1_per_GPa": 6.0, "kinetic_energy_and_motion": "Rh 99%"}, {"frequency_cm-1": 176, "symmetry": "A2g", "allowed_in": "neither Raman nor infrared", "gruneisen_parameter": 1.9, "slope_cm-1_per_GPa": 3.8, "kinetic_energy_and_motion": "Rh 93%"}, {"frequency_cm-1": 180, "symmetry": "Eg", "allowed_in": "Raman", "gruneisen_parameter": 2.43, "slope_cm-1_per_GPa": 5.0, "kinetic_energy_and_motion": "In 54%, Rh 46%"}, {"frequency_cm-1": 189, "symmetry": "B2g", "allowed_in": "Raman", "gruneisen_parameter": 2.07, "slope_cm-1_per_GPa": 4.5, "kinetic_energy_and_motion": "In 99%"}, {"frequency_cm-1": 205, "symmetry": "Eu", "allowed_in": "infrared", "gruneisen_parameter": 1.87, "slope_cm-1_per_GPa": 4.4, "kinetic_energy_and_motion": "In 69%, Rh 31%"}, {"frequency_cm-1": 216, "symmetry": "A2u", "allowed_in": "infrared", "gruneisen_parameter": 2.37, "slope_cm-1_per_GPa": 5.9, "kinetic_energy_and_motion": "In 58%, Rh 42%"}, {"frequency_cm-1": 227, "symmetry": "A1g", "allowed_in": "Raman", "gruneisen_parameter": 2.54, "slope_cm-1_per_GPa": 6.6, "kinetic_energy_and_motion": "Rh 55%, In 45%"}, {"frequency_cm-1": 233, "symmetry": "Eu", "allowed_in": "infrared", "gruneisen_parameter": 1.65, "slope_cm-1_per_GPa": 4.4, "kinetic_energy_and_motion": "In 52%, Rh 48%"}], "bulk_modulus_GPa": 87, "percent_change_of_axes_for_1_percent_of_volume": {"a": 0.27, "c": 0.46}}, "structure": {"cell": {"a": 7.027, "c": 7.189}, "sites": [["Rh", "4f", 0.1561, 0.1561, 0], ["In", "4c", 0, 0.5, 0], ["In", "8j", 0.3485, 0.3485, 0.2579]], "relaxed_in": "r²SCAN", "starting_structure": "a calculated one from the Materials Project"}, "ground_state": {"method": "r²SCAN", "program": "dft", "energy_above_hull_meV_per_atom": 0, "magnetic_order": "none"}, "notes_on_the_results": {"notes": ["If it's really a metal, free electrons largely hide the infrared lines.", "A separate calculation of its harmonic spectrum, by frozen waves, found no imaginary mode at its own wavevectors.", "The remaining notes are on the crystal's structure and ground state.", "Learned potentials relaxed some other structures of this formula and put them higher, and DFT didn't calculate them, so one may still be lower."]}, "run_times": {"this_property": ["r²SCAN relaxation in a fixed cell, 5 runs (16 atoms, 250 k-points): from 15 s (2 steps) to 34 s (4 steps) on 16 vCPUs (AMD EPYC), summing to 1.8 min.", "r²SCAN DFPT Γ-point phonons with their ground state, 3 runs (16 atoms, 250 k-points): 27 to 40 min each on 16 vCPUs (AMD EPYC), summing to 1.7 h.", "Together these used 27 vCPU-hours."]}}